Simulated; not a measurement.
{"formula": "LiEuH3", "space_group": "Pm-3m", "property": "electric field gradients and quadrupole couplings", "method": {"name": "r²SCAN", "program": "dft", "known_error": "In our tests on 74 crystals, none a known magnet or with a U, 83 quadrupole couplings lay typically 10% from the measured ones, but small ones can be far off, and in four salts with nearly degenerate d orbitals Fe's Mössbauer splittings were mostly 1.6 to 3 times too large."}, "notes": ["The gradients are for atoms at rest. Vzz is the tensor's principal value of largest size. A coupling is the size of eQVzz/h, for the isotope's tabulated quadrupole moment Q (Stone, IAEA, INDC(NDS)-0833, 2021).", "Spin–orbit coupling is left out, which can move the gradients at and beside Eu. In our tests it moved some heavy elements' by next to nothing, and Bi's in Bi₂Se₃ by over half.", "The gradients are those of the magnetic state, whose order, uneven filling of the orbitals or slight distortion can give a site a gradient or an asymmetry that the structure's symmetry forbids. Where it makes a site's atoms differ, the largest is given. An NQR line leaves out the hyperfine field of that order, which would split it.", "Our tests had no ²H.", "The remaining notes are on the crystal's structure and ground state.", "r²SCAN can make the volume of a compound of divalent Eu 5% too small.", "r²SCAN can choose the wrong magnetic order in a metal."], "caution": "The crystal's structure or ground state is in some doubt; see the notes after the results.", "values": {"sites": {"Li": {"Vzz_1e21_V_per_m2": 0.0}, "Eu": {"Vzz_1e21_V_per_m2": 0.0}, "H": {"Vzz_1e21_V_per_m2": 0.21, "asymmetry": 0.0, "Vzz_axis": "along ⟨100⟩ (towards a neighbouring Li)", "isotope": "2H", "quadrupole_coupling_size_MHz": 0.014, "highest_NQR_line_MHz": 0.011}}}, "structure": {"cell": {"a": 3.72}, "sites": [["Li", "1a", 0, 0, 0], ["Eu", "1b", 0.5, 0.5, 0.5], ["H", "3d", 0.5, 0, 0]], "relaxed_in": "r²SCAN", "starting_structure": "a measured one, of the deuterated compound, from the Crystallography Open Database"}, "ground_state": {"method": "r²SCAN", "program": "dft", "energy_above_hull_meV_per_atom": 0, "magnetic_order": "ferromagnetic"}, "notes_on_the_results": {"notes": ["Among the atoms of H, Vzz lies along 3 different directions.", "The remaining notes are on the crystal's structure and ground state.", "Its volume ends 5% smaller than in the measured structure from which it began, which is beyond the usual error.", "r²SCAN puts europium's filled 4f states too high, which often closes a gap, and then makes its magnetic order unreliable. In that functional the crystal's electrons nearly fill whole bands, so the real one may well be a semiconductor."]}, "run_times": {"this_property": ["r²SCAN single point with electric field gradients, 2 runs (5 atoms, spin-polarised): 15 s (3,456 k-points) and 31 s (8,788 k-points) on 4 vCPUs (AMD EPYC)."]}}